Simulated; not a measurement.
{"formula": "KCdNiCl6", "space_group": "C2", "property": "refractive index and optical absorption", "method": {"name": "r²SCAN+U+rVV10 by independent particles, moved to HSE06's gap, without excitons, local fields, phonons or spin–orbit coupling", "program": "dft", "known_error": "We have no test on magnets, and in our tests on 54 other crystals with direct gaps over 1.2 eV, it missed the refractive index measured below the gap by 3% on average."}, "notes": ["HSE06 can hold up moments and open a false gap in a compound that is really a metal, as many with one d electron or a mixed valence are.", "The onsets share the error of HSE06's gap. In our tests on 44 magnetic insulators of 3d metals, HSE06 missed the measured gap, mostly an edge of absorption, by 0.7 eV on average, and was usually too wide.", "The remaining notes are on the crystal's structure and ground state.", "In our tests on five chlorides and bromides, the gap in r²SCAN with a U was up to 1.5 eV too narrow.", "r²SCAN+U+rVV10 can choose the wrong magnetic order, or give one to a crystal that really has none."], "caution": "Some of these results are doubtful; see the notes after them.", "structure": {"cell": {"a": 6.699, "b": 10.636, "c": 6.723, "beta": 93.22}, "sites": [["K", "2a", 0, 0, 0], ["Cd", "2b", 0, 0.6811, 0.5], ["Ni", "2b", 0, 0.3298, 0.5], ["Cl", "4c", 0.1381, 0.481, 0.6978], ["Cl", "4c", 0.1636, 0.1855, 0.6945], ["Cl", "4c", 0.2169, 0.8204, 0.7268]], "relaxed_in": "r²SCAN+U+rVV10 (U = 2.4 eV on Ni)", "starting_structure": "a calculated one from the Alexandria database"}, "values": {"refractive_index_at_long_wavelengths": 2.01, "electronic_permittivity": 4.04, "refractive_index_at_589_nm": 1.73, "refractive_index_at_589_nm_by_polarisation": {"at 22° from a": 1.49, "along b": 1.97, "at 19° from c": 1.76}, "birefringence_at_long_wavelengths": 0.447, "birefringence_at_589_nm": 0.476, "abbe_number": null, "onset_of_direct_absorption_at_1_per_μm_eV": 1.53, "onset_above_band_gap_eV": 0.0, "onset_of_direct_absorption_at_10_per_μm_eV": 1.68, "direct_absorption_at_589_nm_per_μm": 11, "efficiency_of_an_ideal_solar_cell_0.5_μm_thick_by_direct_absorption_percent": 31.3}, "ground_state": {"method": "r²SCAN+U+rVV10", "program": "dft", "energy_above_hull_meV_per_atom": 117, "magnetic_order": "antiferromagnetic", "kind_of_order_is_decided_in_this_method": false}, "notes_on_the_results": {"notes": ["Every transition is moved up by 0.99 eV, which makes the least direct gap 1.53 eV, as in HSE06. That is also its band gap.", "The transition across r²SCAN+U+rVV10's least direct gap is forbidden or nearly so: its Kane energy 2|p|²/m is under 0.01 eV. No transition at that point up to 3.0 eV higher has a mean Kane energy of 1 eV.", "The polarisations' onsets lie close together: their spread, from where one reaches 1 per μm to where all do, is 0.07 eV.", "Up to 9 eV, the mean ε₂, smoothed by 0.1 eV, has 6 peaks, of which the lowest in energy and the most prominent are 3.1 at 1.9 eV, 3.5 at 4.1 eV, 1.4 at 6.3 eV and 2.2 at 8.2 eV.", "Light of 589 nm lies above the direct gap, so the index there is the real part of a complex one, which we haven't tested and which can change fast with the wavelength. The mean index doesn't rise from 656 nm to 486, where it is 2.55 and 1.92, so it has no Abbe number.", "Sunlight (AM1.5G) offers 27.8 mA/cm² above the band gap of 1.53 eV, of which a film 500 nm thick on a mirror, with no reflection at its front, absorbs 27.5. With only the radiative loss of a perfect absorber with that gap, a film's efficiency would be 31.3%. That is as uncertain as the absorption near the edge.", "The shift exceeds the gap that it corrects, so the strength of the absorption near the edge is uncertain. Where that absorption is strong, the index is uncertain too, even at long wavelengths. In a magnet one shift for all transitions is crude, and those within an ion's own shell, which colour many such crystals, are missing.", "The remaining notes are on the crystal's structure and ground state.", "The magnetic order is undecided, since the lowest states are too close to rank with confidence."]}, "run_times": {"this_property": ["HSE06 single point with band energies (18 atoms, 18 k-points, bands at 7 k-points, spin-polarised): 2.0 min on 16 vCPUs (Intel Xeon).", "r²SCAN+U+rVV10 single point with independent-particle optics (18 atoms, 96 k-points, 185 bands, k·p interpolation between the k-points, spin-polarised): 2.9 min on 16 vCPUs (Intel Xeon).", "r²SCAN+U+rVV10 single point with independent-particle optics (18 atoms, 96 k-points, 1 k-point for the optics, 38 empty bands, spin-polarised): 4.2 min on 16 vCPUs (Intel Xeon).", "Together these used 2.4 vCPU-hours."]}}